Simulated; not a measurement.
{"conductor": "NiSi (MnP type)", "space_group": "Pnma", "boundary": "(110) twin boundary", "disorientation_deg": 67, "guest": "S in place of Ni", "series": ["The resistance that guests add to the (110) twin boundary of NiSi (MnP type)", "The resistance that S adds to conductors' grain boundaries"], "method": "Landauer transmission at zero bias between two semi-infinite perfect crystals, from plane-wave PAW DFT in our DFT code, in r²SCAN, PBEsol and LAK (the meta-GGA of Lebeda, Aschebrock and Kümmel), all on one structure. The junction's potential comes from a slab of 138 atoms, with about 15 Å or more of each crystal, k-points that span 38 Å or more, a Gaussian smearing of 0.1 eV and no search for lower electronic states. Each crystal's potential comes from a bulk run of its own. The plane waves fade out smoothly around 480 eV in r²SCAN, 360 eV in PBEsol and 570 eV in LAK. The conductance per area, G, is averaged over the electrons' energies at 300 K, with the atoms at rest, and is summed over 848 inequivalent k-points in r²SCAN, which the program refined. With G₁ and G₂ the perfect crystals' ballistic conductances, the specific resistance is 1/G − (1/G₁ + 1/G₂)/2, a formula that takes the arriving electrons' directions to be randomised. 1 fΩ m² is 10⁻¹⁵ Ω m². Those sizes and methods are of the cell with 2.94 guests per nm². The clean boundary has the same cutoffs, in its own repeat.", "structure_found_by": "The clean boundary is flat, ordered and at 0 K. 999 trials on interatomic potentials, ranked by the learned potential PET-MAD, proposed its forms, at the crystal's own composition. r²SCAN relaxed the best in a periodic bicrystal, whose boundaries are about 13 Å apart, and this is the lowest that ended soundly, or the simplest that ties with it. It was then set between two perfect crystals at r²SCAN's lattice, which were held at the offset of that bicrystal's grains, and r²SCAN relaxed the 18 Å between them again, in a slab with about 7 Å or more of each. At 1.47 guests per nm², a learned potential proposed the guest's sites, r²SCAN relaxed 7 of them, and the lowest sound one was taken. Each denser cell starts from that site in a smaller repeat, with no new search, so it needn't be the lowest form at its coverage, and whether it would form wasn't calculated. Every cell was relaxed as a bicrystal with guests at one of its two boundaries, whose grains could part and slide, and then between perfect crystals as the clean one was. The guests are an ordered array, and not a random one. The dilute guest had no moment over 0.1 μB, so no cell has spin.", "tests": "On 15 ordered grain boundaries in 11 conductors, 25 Å of each crystal in the slab changed the resistance by at most 0.5%. Relaxing a region about 10 Å thicker around each of those boundaries changed its resistance by at most 2%. As a second code, SIESTA with TBtrans repeated 200 of our smaller ordered boundaries in PBEsol, on the same structures and by the same formula. Of those, 95 had a guest, and 183 were drawn at random. It gave no result on 2 more. Our DFT code's whole resistance differed from SIESTA's by a median 1.3%, and by at most 20%. In seven null tests, in which the guest was the host's own atom in a shaken supercell, the resistance came within 1.5% of the clean boundary's, and our margin for a real change is twice that. Without the refined run, what the guests add in the main method moved by a median 0.2% of the clean boundary's resistance, and by at most 3%, in 51 cells of 19 cases. A null test at copper's coherent twin was then 3.6% off, so without that run the margin is 7% at a boundary that reflects under a tenth.", "lab_check": "We found no usable measurement of what a known amount of an impurity adds to a boundary's resistance. On elemental metals' clean boundaries this method missed its lab check, as in earlier studies, since real polycrystals resisted up to several times as much.", "the_dilute_site": {"about": "In r²SCAN, PBEsol and RPBE, on r²SCAN's structures, scaled to each method's lattice, at a fixed length and at 0 K. A negative energy favours the boundary over the guest's lowest such site in the bulk. In 20 tests, twice the area moved such an energy by about 0.04 eV on average (3 to 6% of the mean size), and by 0.2 eV at most. The lab check above isn't of these energies.", "sort": "in place of Ni", "distance_from_the_boundary's_plane_A": 2.9, "segregation_energy_eV": {"r²SCAN": -0.59, "PBEsol": -0.62, "RPBE": -0.5}}, "by_coverage": [{"guests_per_nm2": 1.47, "guests'_spacing_along_their_rows_and_between_those_A": [8.3, 8.2], "doubts": ["Some of these results are doubtful; see the notes after them."], "results": {"r²SCAN": {"specific_resistance_fOhm_m2": 1.59, "conductance_per_fOhm_m2": 0.3085, "perfect_crystal's_ballistic_conductance_per_fOhm_m2": 0.605, "percent_of_channels_reflected": 49.0, "program's_estimate_of_the_k_sum's_error_in_the_conductance_percent": 0.9}, "PBEsol": {"specific_resistance_fOhm_m2": 1.52, "conductance_per_fOhm_m2": 0.3183, "perfect_crystal's_ballistic_conductance_per_fOhm_m2": 0.617, "percent_of_channels_reflected": 48.4, "program's_estimate_of_the_k_sum's_error_in_the_conductance_percent": 0.7}, "LAK": {"specific_resistance_fOhm_m2": 1.64, "conductance_per_fOhm_m2": 0.3022, "perfect_crystal's_ballistic_conductance_per_fOhm_m2": 0.599, "percent_of_channels_reflected": 49.5, "program's_estimate_of_the_k_sum's_error_in_the_conductance_percent": 0.9}}, "clean_boundary's_specific_resistance_fOhm_m2": {"r²SCAN": 1.17, "PBEsol": 1.15, "LAK": 1.19}, "added_resistance_fOhm_m2": {"r²SCAN": 0.42, "PBEsol": 0.37, "LAK": 0.45}, "added_as_percent_of_the_clean": {"r²SCAN": 36, "PBEsol": 33, "LAK": 38}, "agreement": "All 3 methods with a value have it raise the resistance, by 33% to 38%.", "in_r²SCAN": {"guest's_neighbours_within_1.25_times_its_shortest_bonds_A": {"Ni": [2.24, 2.74], "Si": [2.25, 2.25, 2.29, 2.66, 2.7, 2.71]}, "widening_over_the_clean_boundary_A": 0.09, "grains'_slide_from_the_start_A": 0.08, "largest_change_in_a_distance_under_3.5_A_from_the_start_A": 0.05, "guest's_Bader_charge_e": -1.41}, "notes_on_the_results": {"doubts": ["In r²SCAN and PBEsol and LAK this cell or the clean one lacks the second, refined self-consistent run, so their difference is less sure."]}}, {"guests_per_nm2": 2.94, "guests'_spacing_along_their_rows_and_between_those_A": [5.6, 6.1], "doubts": ["Some of these results are doubtful; see the notes after them."], "results": {"r²SCAN": {"specific_resistance_fOhm_m2": 1.88, "conductance_per_fOhm_m2": 0.2829, "perfect_crystal's_ballistic_conductance_per_fOhm_m2": 0.605, "percent_of_channels_reflected": 53.3, "program's_estimate_of_the_k_sum's_error_in_the_conductance_percent": 0.8}, "PBEsol": {"specific_resistance_fOhm_m2": 1.79, "conductance_per_fOhm_m2": 0.2932, "perfect_crystal's_ballistic_conductance_per_fOhm_m2": 0.616, "percent_of_channels_reflected": 52.4, "program's_estimate_of_the_k_sum's_error_in_the_conductance_percent": 0.7}, "LAK": {"specific_resistance_fOhm_m2": 1.95, "conductance_per_fOhm_m2": 0.2762, "perfect_crystal's_ballistic_conductance_per_fOhm_m2": 0.6, "percent_of_channels_reflected": 54.0, "program's_estimate_of_the_k_sum's_error_in_the_conductance_percent": 0.7}}, "clean_boundary's_specific_resistance_fOhm_m2": {"r²SCAN": 1.17, "PBEsol": 1.15, "LAK": 1.19}, "added_resistance_fOhm_m2": {"r²SCAN": 0.71, "PBEsol": 0.64, "LAK": 0.77}, "added_as_percent_of_the_clean": {"r²SCAN": 61, "PBEsol": 56, "LAK": 65}, "agreement": "All 3 methods with a value have it raise the resistance, by 56% to 65%.", "in_r²SCAN": {"guest's_neighbours_within_1.25_times_its_shortest_bonds_A": {"Si": [2.26, 2.26, 2.27, 2.71, 2.72], "Ni": [2.26, 2.6]}, "widening_over_the_clean_boundary_A": 0.16, "grains'_slide_from_the_start_A": 0.21, "largest_change_in_a_distance_under_3.5_A_from_the_start_A": 0.21, "guest's_Bader_charge_e": -1.4}, "notes_on_the_results": {"doubts": ["In r²SCAN and PBEsol and LAK this cell or the clean one lacks the second, refined self-consistent run, so their difference is less sure."]}}], "the_boundary": {"about": "In r²SCAN, for the clean boundary in the periodic bicrystal. A bond joins unlike atoms within 2.94 Å. An atom is disturbed if its neighbours lie, as a root mean square, over a tenth of the shortest bond from their places in either grain.", "lattice_constants_A": [5.111, 3.345, 5.569], "energy_J_m2": 0.647, "excess_volume_A3_per_A2": -0.05, "repeat's_area_A2": 34.0, "the_boundary's_plane_is": "a glide plane", "disturbed_atoms_per_nm2": 35.3, "net_bonds_missing_per_nm2": 0.0, "shortest_distances_A": {"bicrystal": {"Ni–Ni": 2.6, "Ni–Si": 2.25, "Si–Si": 2.5}, "bulk": {"Ni–Ni": 2.64, "Ni–Si": 2.26, "Si–Si": 2.65}}}, "structure_at_2.94_guests_per_nm2": {"guest's_place_among_the_atoms_between_counted_from_0": 17, "repeat_in_the_plane_A": [[5.5689, 0.0, 0.0], [0.0, 6.1081, 0.0]], "lower_crystal": {"fills_the_heights_below_A": 3.447, "vectors_A": [[5.5689, 0.0, 0.0], [0.0, 6.1081, 0.0], [0.0, -1.8314, 2.7987]], "atoms_A": [["Ni", 8.024, 5.103, 5.567], ["Ni", 5.239, 6.26, 8.323], ["Ni", 5.92, 8.398, 9.722], ["Ni", 8.704, 7.242, 6.967], ["Si", 4.652, 5.835, 6.046], ["Si", 7.436, 5.528, 7.844], ["Si", 9.292, 7.667, 9.243], ["Si", 6.507, 7.973, 7.446]]}, "atoms_between_A": [["Si", 3.719, 5.228, 3.668], ["Ni", 0.348, 5.946, 4.132], ["Ni", 3.143, 2.978, 4.165], ["Si", 0.952, 3.709, 4.65], ["Si", 1.879, 1.249, 5.025], ["Ni", 5.23, 1.984, 5.474], ["Ni", 2.455, 5.116, 5.615], ["Si", 4.667, 5.84, 6.079], ["Si", 3.759, 3.395, 6.444], ["Ni", 0.365, 4.117, 6.95], ["Ni", 3.135, 1.136, 6.981], ["Si", 0.966, 1.882, 7.327], ["Si", 1.84, 5.538, 7.93], ["Ni", 2.449, 3.308, 8.318], ["Ni", 5.256, 0.203, 8.448], ["Si", 4.616, 4.045, 8.796], ["Si", 3.156, 1.356, 9.289], ["S", 5.259, 2.074, 9.72], ["Ni", 3.129, 5.242, 9.921], ["Si", 0.903, 5.735, 10.452], ["Si", 1.896, 3.345, 10.641], ["Ni", 5.29, 4.062, 11.4], ["Ni", 2.414, 1.124, 11.422], ["Si", 4.504, 1.869, 11.836], ["Si", 3.801, 5.575, 12.23], ["Ni", 0.35, 0.34, 12.659], ["Ni", 3.139, 3.417, 12.66], ["Si", 1.008, 2.597, 12.985], ["Si", 1.817, 5.007, 13.634], ["Ni", 2.502, 1.099, 13.989], ["Ni", 5.235, 4.313, 14.009], ["Si", 4.668, 0.448, 14.594], ["Si", 3.73, 2.849, 14.903], ["Ni", 0.39, 2.165, 15.374], ["Ni", 3.159, 5.134, 15.526], ["Si", 0.95, 4.392, 15.941], ["Si", 1.896, 0.765, 16.29], ["Ni", 5.272, 0.007, 16.828], ["Ni", 2.489, 2.991, 16.861], ["Si", 4.683, 2.269, 17.299], ["Si", 3.762, 4.694, 17.758], ["Ni", 0.387, 3.97, 18.204], ["Ni", 3.169, 0.849, 18.228], ["Si", 0.98, 0.122, 18.734], ["Si", 1.909, 2.564, 19.126], ["Ni", 5.275, 1.835, 19.589], ["Ni", 2.489, 4.831, 19.662], ["Si", 4.692, 4.09, 20.135], ["Si", 3.762, 0.435, 20.523], ["Ni", 0.387, 5.811, 21.013], ["Ni", 3.171, 2.681, 21.047], ["Si", 0.971, 1.956, 21.521]], "upper_crystal": {"fills_the_heights_above_A": 21.727, "vectors_A": [[-5.5689, 0.0, 0.0], [0.0, -6.1081, 0.0], [0.0, 1.8314, 2.7987]], "atoms_A": [["Ni", 3.166, 5.126, 15.451], ["Ni", 5.95, 3.969, 18.207], ["Ni", 5.27, 1.83, 19.606], ["Ni", 2.486, 2.987, 16.85], ["Si", 6.538, 4.394, 15.93], ["Si", 3.754, 4.7, 17.728], ["Si", 1.898, 2.562, 19.127], ["Si", 4.682, 2.255, 17.329]]}}, "run_times": ["r²SCAN relaxation between two leads, in our DFT code (92 atoms): 12 s on one H200.", "r²SCAN relaxation of a bicrystal and its third vector, in our DFT code (144 atoms): 319 s on 32 vCPUs (Intel Xeon).", "r²SCAN relaxation of a bicrystal and its third vector, in our DFT code (144 atoms): 18 s on one H200.", "r²SCAN relaxation between two leads, in our DFT code, 2 runs (92 to 184 atoms): 266 to 355 s each on 32 vCPUs (Intel Xeon).", "r²SCAN transmission in our DFT code (276 atoms): 329 s on one H100.", "PBEsol transmission in our DFT code (276 atoms): 248 s on one H100.", "LAK transmission in our DFT code (276 atoms): 442 s on one H100.", "r²SCAN transmission in our DFT code, 2 runs (138 atoms): 1,313 to 1,554 s each on 32 vCPUs (AMD EPYC).", "PBEsol transmission in our DFT code, 2 runs (138 atoms): 1,944 to 3,983 s each on 32 vCPUs (Intel Xeon).", "LAK transmission in our DFT code, 2 runs (138 atoms): 1,857 to 4,557 s each on 32 vCPUs (AMD EPYC, Intel Xeon).", "r²SCAN relaxation of a bicrystal and its third vector, in our DFT code, 2 runs (72 atoms): 42 to 130 s each on 16 vCPUs (AMD EPYC)."]}